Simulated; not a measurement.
{"formula": "NbBr5", "space_group": "P-1", "property": "relaxed structure and ground state", "method": {"name": "MS2", "program": "VASP 6.6.1", "in_general": "The crystal is relaxed with density functional theory in VASP, a plane-wave PAW code, using MS2, a meta-GGA functional, with spin. DFT starts from a learned potential's guess (PET-MAD or PET-OMat) where that lies near the starting structure, and from the starting structure too where the guess goes far. A few collinear magnetic orders are tried wherever a moment survives, and the relaxation keeps the starting symmetry unless such an order lowers it. All this is at 0 K, for perfectly ordered crystals, without zero-point energy, spin–orbit coupling, a Hubbard U or long-range dispersion forces. VASP gives the energies, forces and stresses, and our own optimiser moves the atoms and the cell, with the stress corrected for the finite cutoff. In our tests, runs on one structure settled in states up to 0.17 eV per atom apart, and volumes were up to 8% too small."}, "structure": {"cell": {"a": 6.835, "b": 7.409, "c": 9.936, "alpha": 109.57, "beta": 90.93, "gamma": 116.03}, "sites": [["Nb", "2i", 0.1026, 0.2167, 0.2197], ["Br", "2i", 0.0751, 0.8202, 0.5749], ["Br", "2i", 0.1173, 0.63, 0.853], ["Br", "2i", 0.231, 0.1762, 0.9575], ["Br", "2i", 0.2968, 0.0118, 0.2447], ["Br", "2i", 0.4341, 0.5653, 0.3259]], "relaxed_in": "MS2", "starting_structure": "a measured one from the Crystallography Open Database", "before_relaxation": {"space_group": "P-1", "cell": {"a": 6.461, "b": 7.031, "c": 9.584, "alpha": 108.84, "beta": 90.89, "gamma": 116.16}, "sites": [["Nb", "2i", 0.1066, 0.2225, 0.2237], ["Br", "2i", 0.0778, 0.815, 0.5637], ["Br", "2i", 0.1233, 0.6183, 0.8526], ["Br", "2i", 0.2479, 0.1873, 0.9552], ["Br", "2i", 0.3074, 0.0057, 0.2482], ["Br", "2i", 0.4542, 0.5844, 0.3336]]}}, "values": {"volume_Å3_per_atom": 34.84, "density_g_per_cm3": 3.91, "formation_energy_eV_per_atom": -0.883, "band_gap_eV": 1.89, "least_direct_gap_eV": 1.93, "magnetic_order": "none"}, "measured": ["Measured at 215 K: a = 6.461 Å, b = 7.031 Å, c = 9.584 Å, α = 108.84°, β = 90.89° and γ = 116.16° (Tragl and Meyer, Zeitschrift für Kristallographie - New Crystal Structures 222, 161, 2007; COD 8102968). The relaxed volume is 15.0% larger. In the measured cell, the relaxed fractional coordinates put every atom within 0.14 Å of its measured place."], "notes_on_the_results": {"notes": ["Relaxed NbBr₅: space group P-1, 12 atoms in the primitive cell, 34.84 Å³ per atom, 3.91 g/cm³", "Neighbours: Nb has 6 Br at 2.42 to 2.73 Å [NbBr₆ octahedron, uneven bonds, angles 78 to 104°]. Br1 has 1 Nb at 2.42 Å. Br2 has 1 Nb at 2.47 Å. Br3 has 2 Nb at 2.72 and 2.73 Å (102° apart). Br4 has 1 Nb at 2.48 Å. Br5 has 1 Nb at 2.42 Å.", "The strongest bonds, judged by their lengths, form separate Nb₂Br₁₀ groups, and the shortest contact between those is Br–Br at 3.92 Å.", "Formation energy: −0.883 eV per atom, from bcc Nb (space group Im-3m) and solid Br₂ (space group Cmce).", "Magnetism: no moments survive from a start with parallel spins.", "Band gap (MS2): 1.89 eV, indirect, from a point near k = (0.2, −0.29, 0.15) to a point near k = (0.29, 0.22, −0.36). The least direct gap is 1.93 eV, at a point near k = (0.23, −0.34, 0.23). Here k is in the reciprocal axes of the conventional cell."]}, "run_times": {"this_calculation": ["VASP, MS2 single point (12 atoms, 18 k-points, spin-polarised, light settings): 7.0 min on 4 vCPUs (AMD EPYC).", "The learned potential PET-OMat, finite-difference Hessian to precondition DFT's relaxation, 2 runs (12 atoms): 11 to 12 s each on 4 vCPUs.", "VASP, MS2 relaxation, 2 runs (12 atoms): 5.0 min (18 k-points, 5 steps) and 6.8 min (60 k-points, 3 steps) on 16 vCPUs.", "VASP, MS2 single point with band energies (12 atoms, 24 k-points, bands at 198 k-points): 12 min on 16 vCPUs (AMD EPYC).", "Together these used 7.0 vCPU-hours."]}}